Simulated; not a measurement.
{"formula": "Lu4Zr3O12", "space_group": "P1", "property": "relaxed structure and formation energy", "method": {"name": "r²SCAN", "program": "dft", "known_error": "On oxides and halides in our tests, it missed measured formation enthalpies by 0.07 eV per atom and volumes by 1% on average. Its competing phases and elements may have used any of our builds. Put on one zero, their energies agreed within 0.13 meV per atom in nine of ten, but about one magnetic run in fifty ended in another state."}, "notes": ["A learned potential took the relaxation's first steps, and DFT finished it. No distortion of lower symmetry was looked for, except any that an order of spins or orbitals brings, so the crystal may be unstable against one.", "The hull is built from a list of measured and predicted phases of these elements, in the same method. Most of those were relaxed by a learned potential and then loosely by DFT, which in a few left the potential's cell as it was.", "In our tests the cohesive energies of 22 transition metals missed by 0.4 eV per atom on average, and a compound carries its elements' errors in proportion.", "A label such as Lu1 counts that element's sites, in the structure's order.", "The formation energy is relative to hcp Lu (ferromagnetic in r²SCAN, unlike the real metal; the moments lower that metal by about 25 meV per Lu atom), ω-Zr (lower in r²SCAN than its usual form) and O₂ molecules.", "The gap in r²SCAN is typically 20 to 30% too narrow, by our tests."], "structure": {"cell": {"a": 6.299, "b": 6.316, "c": 6.323, "alpha": 99.11, "beta": 99.59, "gamma": 99.35}, "sites": [["Lu", "1a", 0, 0, 0], ["Lu", "1a", 0.0888, 0.5499, 0.2497], ["Lu", "1a", 0.5334, 0.2961, 0.1751], ["Lu", "1a", 0.7014, 0.8251, 0.469], ["Zr", "1a", 0.2505, 0.0791, 0.5487], ["Zr", "1a", 0.3924, 0.6916, 0.8607], ["Zr", "1a", 0.7807, 0.3843, 0.7216], ["O", "1a", 0.0733, 0.5954, 0.9026], ["O", "1a", 0.2138, 0.256, 0.2942], ["O", "1a", 0.3155, 0.7618, 0.544], ["O", "1a", 0.3358, 0.0069, 0.9359], ["O", "1a", 0.4482, 0.3698, 0.7642], ["O", "1a", 0.4697, 0.6304, 0.1752], ["O", "1a", 0.5707, 0.1211, 0.4586], ["O", "1a", 0.7136, 0.7542, 0.8036], ["O", "1a", 0.817, 0.5025, 0.442], ["O", "1a", 0.8163, 0.2733, 0.0268], ["O", "1a", 0.9744, 0.125, 0.6782], ["O", "1a", 0.9806, 0.8699, 0.2945]], "relaxed_in": "r²SCAN", "before_relaxation": {"source": "a guess, made by putting other elements into another crystal's structure, and relaxing or resizing it with learned potentials", "space_group": "P1", "cell": {"a": 6.293, "b": 6.308, "c": 6.31, "alpha": 99.02, "beta": 99.6, "gamma": 99.32}, "sites": [["Lu", "1a", 0, 0, 0], ["Lu", "1a", 0.0888, 0.5506, 0.2513], ["Lu", "1a", 0.5338, 0.2966, 0.1731], ["Lu", "1a", 0.7007, 0.8261, 0.4681], ["Zr", "1a", 0.2512, 0.0801, 0.5485], ["Zr", "1a", 0.3925, 0.692, 0.861], ["Zr", "1a", 0.7818, 0.3851, 0.722], ["O", "1a", 0.0731, 0.5974, 0.9031], ["O", "1a", 0.2156, 0.2573, 0.2943], ["O", "1a", 0.318, 0.7627, 0.5427], ["O", "1a", 0.3368, 0.007, 0.9369], ["O", "1a", 0.4493, 0.3693, 0.7678], ["O", "1a", 0.4711, 0.6322, 0.1747], ["O", "1a", 0.5727, 0.1233, 0.4585], ["O", "1a", 0.7136, 0.7553, 0.8036], ["O", "1a", 0.8171, 0.5045, 0.4424], ["O", "1a", 0.8183, 0.2739, 0.0287], ["O", "1a", 0.9754, 0.126, 0.6789], ["O", "1a", 0.981, 0.8715, 0.2951]]}}, "values": {"formation_energy_eV_per_atom": -3.821, "energy_above_hull_meV_per_atom": 0, "cohesive_energy_eV_per_atom": 7.42, "band_gap_eV": 4.68, "gap_is_direct": false, "least_direct_gap_eV": 4.77, "density_g_per_cm3": 8.06, "volume_Å3_per_atom": 12.65, "magnetic_order": "none", "dimensions_of_bonding": 3, "is_polar": true, "nearest_neighbours_Å": {"Zr–O": 2.06, "Lu–O": 2.16}, "neighbours": {"Lu1 and Lu3": "7 O (6 at 2.16 to 2.32 and 1 at 2.67 to 2.69 Å)", "Lu2 and Lu4": "7 O at 2.17 to 2.53 Å", "Zr1": "7 O (6 at 2.08 to 2.21 and 1 at 2.55 Å)", "Zr2": "6 O at 2.07 to 2.13 Å [ZrO₆ octahedron, angles 78 to 101°]", "Zr3": "7 O at 2.06 to 2.43 Å", "O1 and O3": "2 Zr at 2.08 to 2.12 Å and 2 Lu (1 at 2.24 to 2.25 and 1 at 2.53 to 2.67 Å)", "O2, O9 and O10": "1 Zr at 2.06 to 2.15 Å and 3 Lu at 2.16 to 2.33 Å", "O4 and O8": "2 Zr (1 at 2.07 to 2.10 and 1 at 2.43 to 2.55 Å) and 2 Lu at 2.21 to 2.22 Å", "O5": "3 Zr (1 at 2.13, 1 at 2.14 and 1 at 2.16 Å) and 1 Lu at 2.69 Å", "O6": "1 Zr at 2.08 Å and 3 Lu (2 at 2.21 and 1 at 2.51 Å)", "O7": "2 Lu at 2.17 and 2.25 Å and 2 Zr at 2.17 and 2.23 Å", "O11": "2 Zr at 2.08 and 2.21 Å and 2 Lu at 2.29 and 2.38 Å", "O12": "3 Lu (1 at 2.16 and 2 at 2.23 Å) and 1 Zr at 2.21 Å"}, "shortest_distances_of_other_pairs_Å": {"Lu–Lu": 3.46, "Lu–Zr": 3.46, "Zr–Zr": 3.48}, "lowest_mixture_of_other_formulas": [{"formula": "Lu2O3", "space_group": "Ia-3", "share_of_atoms": 0.526, "formation_energy_eV_per_atom": -3.86, "structure_is_from": "the Materials Project"}, {"formula": "ZrO2", "space_group": "P2_1/c", "share_of_atoms": 0.474, "formation_energy_eV_per_atom": -3.742, "structure_is_from": "the Materials Project"}], "energy_above_that_mixture_meV_per_atom": -17}, "notes_on_the_results": {"notes": ["Through their 7 O, Lu1, Lu3 and Lu4 each share edges with 4 Lu and 5 Zr, and corners with 2 Lu and 1 Zr. Through its 7 O, Lu2 shares edges with 6 Lu and 3 Zr, and corners with 3 Zr. Through their 7 O, Zr1 and Zr3 each share edges with 7 Lu and 2 Zr, and corners with 1 Lu and 2 Zr. Through its 6 O, Zr2 shares edges with 4 Lu and 2 Zr, and corners with 4 Lu and 2 Zr (Zr–O–Zr 133 to 137°).", "Another structure of this formula, one from the Materials Project in space group P-1, lies 2 meV per atom below the crystal, which counts as a tie, and has nearly the same volume.", "The relaxed crystal is itself among the listed phases, one built by analogy with a form of Y₄Zr₃O₁₂.", "No moments survive from a start with parallel spins.", "The band gap is indirect, from a point near k = (0.1, 0.22, 0.38) to the zone-boundary point k = (−0.5, 0.5, 0.5). The least direct gap lies at a point near k = (0.3, −0.08, 0.14). Here k is in the reciprocal axes of the conventional cell."]}, "run_times": {"relaxation_and_ground_state": ["The learned potential PET-MAD, first guess at the structure, which DFT may not use (19 atoms): 19 s on 4 vCPUs (Intel Xeon).", "r²SCAN single point, 2 runs (19 atoms): 16 s (48 k-points, spin-polarised) and 19 s (180 k-points) on 16 vCPUs (AMD EPYC).", "r²SCAN relaxation (19 atoms, 48 k-points, 6 steps): 11 s on 16 vCPUs (AMD EPYC).", "r²SCAN single point with band energies, 2 runs (19 atoms, 48 k-points): 16 s (bands at 52 k-points) and 23 s (bands at 176 k-points) on 16 vCPUs (AMD EPYC).", "r²SCAN single point with band energies (19 atoms, 48 k-points, bands at 15 k-points): 22 s on 4 vCPUs (AMD EPYC).", "Together these used 25 vCPU-minutes."]}}